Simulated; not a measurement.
{"formula": "MgCd2ZnTe4", "space_group": "I-4", "property": "Seebeck coefficient against doping and temperature", "of": {"carriers": "holes"}, "method": {"name": "Boltzmann equation at a constant relaxation time, on r²SCAN's bands with spin–orbit coupling and without rVV10", "program": "The DFT code and BoltzTraP2 26.3.1"}, "notes": ["BoltzTraP2 interpolated the bands from 160 k-points that symmetry leaves distinct, and misses further points near the edges by about 1 meV.", "Each mass is that of one parabolic band with as many holes and the same conductivity or Seebeck coefficient.", "The values without an axis are for grains of all orientations side by side.", "While one sign of carrier conducts, the coefficient depends on how the relaxation time changes with energy, and not on its length. The second set of values has scattering in proportion to the density of states, which in doped crystals missed measurements by more, nearly always falling short, and sometimes had the wrong sign.", "The highest power factor is sought among the dopings of 10¹⁷ to 10²¹ per cm³ that give the coefficient the carriers' own sign, and leave the Fermi level within 0.5 eV of the gap.", "Doping only moves the Fermi level in the static crystal's bands, which is crude at 10²¹ per cm³. Phonon drag and polarons are left out, and whether the crystal can be so doped or so heated isn't calculated.", "The remaining notes are on the crystal's structure and ground state.", "The gap in r²SCAN+rVV10 is typically 20 to 30% too narrow, by our tests.", "With spin–orbit coupling a gap in r²SCAN+rVV10 is usually too narrow, so it needn't be nearer the real one than the gap without."], "caution": "Some of these results are doubtful; see the notes after them.", "values": {"net_doping_per_cm3": [1e+18, 1e+19, 1e+20, 1e+21], "seebeck_coefficient_microvolt_per_K": {"300 K": [487, 292, 121, 36], "600 K": [583, 386, 199, 72], "900 K": [643, 445, 253, 103]}, "seebeck_coefficient_with_scattering_by_density_of_states_microvolt_per_K": {"300 K": [432, 240, 80, 12], "600 K": [524, 327, 144, 28], "900 K": [577, 380, 190, 47]}, "seebeck_coefficient_by_axis_microvolt_per_K": {"a": {"300 K": [487, 292, 121, 36], "600 K": [583, 386, 199, 72], "900 K": [643, 445, 254, 103]}, "c": {"300 K": [487, 292, 121, 35], "600 K": [583, 386, 198, 71], "900 K": [642, 445, 253, 103]}}, "conductivity_over_relaxation_time_1e18_per_ohm_m_s": {"300 K": [0.045, 0.45, 4.3, 34], "600 K": [0.042, 0.42, 4.1, 34], "900 K": [0.039, 0.39, 3.8, 33]}, "conductivity_over_relaxation_time_by_axis_1e18_per_ohm_m_s": {"a": {"300 K": [0.045, 0.45, 4.3, 34], "600 K": [0.042, 0.42, 4.1, 34], "900 K": [0.039, 0.39, 3.8, 33]}, "c": {"300 K": [0.045, 0.45, 4.3, 34], "600 K": [0.042, 0.42, 4.1, 33], "900 K": [0.039, 0.39, 3.8, 33]}}, "undoped_seebeck_coefficient_microvolt_per_K": {"900 K": -539}, "undoped_seebeck_coefficient_with_scattering_by_density_of_states_microvolt_per_K": {"900 K": -848}, "undoped_seebeck_coefficient_by_axis_microvolt_per_K": {"a": {"900 K": -545}, "c": {"900 K": -526}}, "undoped_conductivity_over_relaxation_time_1e18_per_ohm_m_s": {"900 K": 0.00034}, "undoped_conductivity_over_relaxation_time_by_axis_1e18_per_ohm_m_s": {"a": {"900 K": 0.00034}, "c": {"900 K": 0.00033}}, "undoped_carriers_of_each_sign_per_cm3": {"900 K": 1600000000000000.0}, "fermi_level_below_the_valence_band_top_eV": {"300 K": [-0.08, -0.02, 0.07, 0.32], "600 K": [-0.22, -0.1, 0.04, 0.3], "900 K": [-0.38, -0.2, -0.01, 0.29]}, "conductivity_mass_in_electron_masses": {"300 K": [0.62, 0.62, 0.65, 0.82], "600 K": [0.67, 0.67, 0.69, 0.84], "900 K": [0.72, 0.72, 0.74, 0.86]}, "seebeck_mass_in_electron_masses": {"300 K": [0.95, 0.96, 0.98, 1.2], "600 K": [1.0, 1.0, 1.0, 1.2], "900 K": [1.1, 1.1, 1.1, 1.2]}, "highest_power_factor_over_relaxation_time_1e10_W_per_m_K2_s": {"300 K": 6.3, "600 K": 18, "900 K": 35}, "doping_at_that_power_factor_per_cm3": {"300 K": 9e+19, "600 K": 3e+20, "900 K": 7e+20}, "seebeck_coefficient_at_that_power_factor_microvolt_per_K": {"300 K": 130, "600 K": 122, "900 K": 118}, "gap_of_these_bands_eV": 1.53}, "structure": {"cell": {"a": 6.387, "c": 12.766}, "sites": [["Mg", "2a", 0, 0, 0], ["Cd", "2b", 0, 0, 0.5], ["Cd", "2c", 0, 0.5, 0.25], ["Zn", "2d", 0, 0.5, 0.75], ["Te", "8g", 0.2345, 0.2593, 0.8711]], "relaxed_in": "r²SCAN+rVV10", "starting_structure": "a calculated one from the Open Quantum Materials Database"}, "ground_state": {"method": "r²SCAN+rVV10", "program": "dft", "energy_above_hull_meV_per_atom": 8, "magnetic_order": "none"}, "notes_on_the_results": {"notes": ["The bands have a gap of 1.53 eV, against a gap of 1.79 eV without spin–orbit coupling.", "Within 0.3 eV of their top, the valence bands have maxima at Γ (one valley, shared by 2 bands).", "The undoped values hang on the gap, and the coefficient above all on the assumption that electrons and holes have the same relaxation time. At 900 K they hold only for a perfect crystal, since a real one's defects can outnumber so few carriers. At 900 K the coefficient can be tens of μV/K off, since the sums count no state over 18 kT from the Fermi level. At 300 and 600 K the gap is too wide for the sums to give them."], "on_the_method": {"known_error": "In our only tests with gaps over 1 eV in r²SCAN, on three oxides and TiCoSb, whose gaps reach 2.2 eV, it fell short of all 14 measured coefficients, typically by a third."}}, "run_times": {"this_property": ["r²SCAN single point, 2 runs (8 atoms): 14 s (128 k-points) and 20 s (32 k-points) on 4 vCPUs.", "r²SCAN single point with band energies (8 atoms, 32 k-points, bands at 49 k-points): 5 s on 16 vCPUs (AMD EPYC).", "r²SCAN single point with band energies (8 atoms, 32 k-points, bands at 13 k-points): 12 s on 4 vCPUs (Intel Xeon 6975P-C).", "r²SCAN+SOC single point with band energies, 4 runs (8 atoms, 32 k-points): from 17 s (bands at 24 k-points) to 35 s (bands at 94 k-points) on 16 vCPUs (AMD EPYC), summing to 1.7 min.", "BoltzTraP2, band interpolation and Boltzmann transport (8 atoms, 14 bands, 160 irreducible k-points): 7 s on 4 vCPUs (AMD EPYC).", "BoltzTraP2, band interpolation and search for valleys (8 atoms, 14 bands, 160 irreducible k-points): 5 s on 4 vCPUs (AMD EPYC).", "Together these used 32 vCPU-minutes."]}}